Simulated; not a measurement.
{"material": "Li(110) on SiC(11−20) (4H structure)", "family": "metal films on ceramics with which they would react", "design": {"metal": "Li(110)", "substrate": "4H-SiC(11-20)"}, "interface": "Li(110) on SiC(11−20) (4H structure)", "metal_structure": "bcc", "model": "A clean film on a clean face, at 0 K. It is strained to a common cell with at least six of its atoms to a layer, and never to a smaller one or a multiple of that, even where the two lattices match, so it usually meets the face at many different sites. The work of adhesion is the work to part them, or twice the metal's surface energy if that is less. The contact angle follows from it by the Young–Dupré equation.", "method": "r²SCAN+rVV10 with PAW at 450 eV, in the DFT code. The learned potential PET-MAD searched for the face's reconstruction and the film's placing, and DFT relaxed the lowest that it found, with the ceramic's lower half held and the film's outer layers rigid. There is no dipole correction. Each material's crystal and surface energy, and an insulator's band edges, were calculated once beforehand, and aren't among this design's timed runs.", "check_against_measurements": {"summary": "This method failed its check. On 45 pairs that would react, changes in the work of adhesion were 1.3 J/m² from those of liquid drops, mostly read at second hand, where 0.45 was allowed and predicting none gives 0.94. Under half of the large changes had the right sign. The drops' works were divided by 0.78, for temperature. A real drop lies on the products of its reaction, while this film lies on the unreacted crystal. The angle was not scored, and the height and any barrier are unchecked.", "properties": {}}, "caution": "Some of these results are doubtful; see the notes after them.", "work_of_adhesion_J_per_m2": 1.1, "work_to_part_J_per_m2": 2.22, "work_to_part_before_sides_relax_J_per_m2": 2.9, "work_to_part_by_PET_MAD_J_per_m2": 2.02, "given_back_as_sides_relax_J_per_m2": {"film": 0.27, "ceramic": 0.41}, "contact_angle_degrees": 0, "metal_surface_energy_J_per_m2": 0.55, "ceramic_surface_energy_mean_of_both_faces_J_per_m2": 3.26, "first_layer_above_highest_ceramic_atom_angstrom": 1.42, "first_layer_to_nearest_ceramic_atom": {"Li–Si": {"least_angstrom": 2.38, "mean_angstrom": 2.51, "film_atoms": 12, "film_atoms_near_the_least": 12, "near_means_within_angstrom": 0.35}, "Li–C": {"least_angstrom": 2.09, "mean_angstrom": 2.19, "film_atoms": 12, "film_atoms_near_the_least": 12, "near_means_within_angstrom": 0.35}}, "in_the_top_angstrom_of_a_cell_of_the_bare_face": "4 C and 4 Si", "area_angstrom2": 107.2, "film_principal_strains": [0.0245, 0.022], "angle_as_laid_between_film_shortest_in_plane_bond_and_face_shortest_repeat_degrees": 54.8, "k_mesh": [3, 3, 1], "electron_barrier_with_HSE06_edges_eV": 1.55, "ceramic_HSE06_gap_on_its_mesh_eV": 3.14, "barrier_range_over_the_middle_atoms_eV": 0.21, "barrier_definition": "The bulk's HSE06 conduction edge, lined up on the electrostatic potential at the slab's middle atoms, less the slab's r²SCAN+rVV10 Fermi level. The range is the span of those atoms' line-ups. That span is between single sites of a thin, relaxed slab, and isn't the mean's error. In 173 test designs the innermost atoms alone moved the mean by at most about 0.25 eV.", "bulk_HSE06_and_r2SCAN_edges_seconds_on_16_CPUs": 20, "crystals": ["SiC is indexed in P63mc, with a = 3.075 Å, c = 10.067 Å, as DFT relaxed it. It started from the Materials Project's entry mp-11714, which PET-MAD relaxed first."], "structure_relaxed_by_PET_MAD": {"cell_angstrom": [[0.0, 10.067, 0.0], [-10.651, 0.0, 0.0], [0.0, 0.0, 27.594]], "elements": ["Si", "Si", "Si", "Si", "Si", "Si", "Si", "Si", "C", "C", "C", "C", "C", "C", "C", "C", "Si", "Si", "Si", "Si", "Si", "Si", "Si", "Si", "C", "C", "C", "C", "C", "C", "C", "C", "Si", "Si", "Si", "Si", "Si", "Si", "Si", "Si", "C", "C", "C", "C", "C", "C", "C", "C", "Si", "Si", "Si", "Si", "Si", "Si", "C", "C", "C", "C", "C", "C", "Si", "Si", "C", "C", "Si", "Si", "Si", "Si", "Si", "Si", "Si", "Si", "C", "C", "C", "C", "C", "C", "C", "C", "Si", "Si", "Si", "Si", "C", "C", "C", "C", "Si", "Si", "Si", "Si", "C", "C", "C", "C", "Li", "Li", "Li", "Li", "Li", "Li", "Li", "Li", "Li", "Li", "Li", "Li", "Li", "Li", "Li", "Li", "Li", "Li", "Li", "Li", "Li", "Li", "Li", "Li", "Li", "Li", "Li", "Li", "Li", "Li", "Li", "Li", "Li", "Li", "Li", "Li", "Li", "Li", "Li", "Li", "Li", "Li", "Li", "Li", "Li", "Li", "Li", "Li"], "positions_angstrom": [[-2.83, 9.962, 5.727], [-8.155, 9.962, 5.727], [-2.493, 4.929, 5.728], [-7.819, 4.929, 5.728], [-1.075, 7.463, 5.771], [-6.4, 7.463, 5.771], [-4.248, 2.43, 5.772], [-9.574, 2.43, 5.772], [-2.655, 8.221, 5.5], [-7.981, 8.221, 5.5], [-2.668, 3.188, 5.5], [-7.993, 3.188, 5.5], [-0.918, 5.729, 5.589], [-6.244, 5.729, 5.589], [-4.405, 0.696, 5.589], [-9.731, 0.696, 5.589], [-5.33, 0.018, 7.027], [-0.004, 0.018, 7.027], [-5.32, 5.052, 7.027], [-10.645, 5.052, 7.027], [-3.543, 7.565, 6.996], [-8.868, 7.565, 6.996], [-1.781, 2.532, 6.996], [-7.107, 2.532, 6.996], [-5.304, 8.208, 7.049], [-10.629, 8.208, 7.049], [-5.346, 3.175, 7.049], [-0.02, 3.175, 7.049], [-3.564, 5.681, 7.034], [-8.89, 5.681, 7.034], [-1.76, 0.648, 7.034], [-7.086, 0.648, 7.034], [-2.663, -0.0, 8.603], [-7.988, -0.0, 8.603], [-2.663, 5.033, 8.603], [-7.988, 5.033, 8.603], [-0.888, 7.549, 8.603], [-6.213, 7.549, 8.603], [-4.438, 2.516, 8.603], [-9.764, 2.516, 8.603], [-2.663, 8.18, 8.603], [-7.988, 8.18, 8.603], [-2.663, 3.146, 8.603], [-7.988, 3.146, 8.603], [-0.888, 5.656, 8.603], [-6.213, 5.656, 8.603], [-4.438, 0.623, 8.603], [-9.764, 0.623, 8.603], [-5.328, -0.002, 10.137], [0.006, -0.0, 10.138], [-5.332, 5.034, 10.139], [0.003, 5.032, 10.138], [-3.565, 7.555, 10.12], [-8.878, 7.54, 10.142], [-5.341, 8.177, 10.152], [-0.0, 8.178, 10.145], [-5.325, 3.145, 10.146], [0.016, 3.144, 10.152], [-3.559, 5.667, 10.129], [-8.875, 5.648, 10.136], [-1.76, 2.523, 10.121], [-7.098, 2.507, 10.142], [-1.767, 0.634, 10.128], [-7.101, 0.615, 10.136], [-2.638, 0.029, 11.691], [-7.984, -0.017, 11.698], [-2.687, 5.064, 11.692], [-7.994, 5.017, 11.7], [-0.889, 7.565, 11.702], [-6.235, 7.528, 11.714], [-4.437, 2.531, 11.704], [-9.741, 2.495, 11.716], [-2.652, 8.22, 11.648], [-8.012, 8.167, 11.71], [-2.674, 3.187, 11.648], [-7.964, 3.133, 11.71], [-0.922, 5.673, 11.681], [-6.231, 5.645, 11.682], [-4.405, 0.638, 11.683], [-9.747, 0.612, 11.683], [-5.375, 9.987, 13.117], [-0.03, 10.024, 13.188], [-5.297, 4.991, 13.189], [-10.607, 4.956, 13.119], [-5.358, 8.155, 13.25], [-10.768, 8.15, 13.29], [-5.21, 3.117, 13.289], [0.031, 3.124, 13.249], [-3.65, 7.541, 13.054], [-9.025, 7.464, 13.176], [-1.673, 2.506, 13.052], [-6.953, 2.432, 13.178], [-3.568, 5.72, 13.2], [-8.921, 5.629, 13.186], [-1.762, 0.686, 13.2], [-7.06, 0.595, 13.188], [-12.297, 6.527, 14.362], [-11.174, 11.787, 14.957], [-12.636, 9.122, 14.509], [-15.459, 6.746, 14.954], [-13.997, 14.152, 14.504], [-14.333, 11.558, 14.352], [-17.706, 8.796, 14.357], [-18.157, 6.019, 14.674], [-16.627, 13.605, 15.198], [-19.132, 11.056, 14.671], [-10.007, 8.571, 15.195], [-8.933, 13.832, 14.36], [-9.822, 6.056, 17.009], [-9.796, 10.831, 17.295], [-11.688, 8.537, 17.481], [-13.447, 6.198, 17.245], [-11.707, 13.861, 16.91], [-13.196, 11.238, 17.234], [-14.938, 8.821, 16.911], [-16.848, 5.807, 17.296], [-14.951, 13.581, 17.491], [-16.815, 11.085, 17.05], [-18.534, 8.363, 17.199], [-18.751, 13.397, 17.199], [-11.54, 5.87, 19.638], [-11.54, 10.903, 19.638], [-13.315, 8.387, 19.638], [-15.09, 5.87, 19.638], [-13.315, 13.42, 19.638], [-15.09, 10.903, 19.638], [-16.866, 8.387, 19.638], [-18.641, 5.87, 19.638], [-16.866, 13.42, 19.638], [-18.641, 10.903, 19.638], [-9.765, 8.387, 19.638], [-9.765, 13.42, 19.638], [-9.765, 5.87, 22.094], [-9.765, 10.903, 22.094], [-11.54, 8.387, 22.094], [-13.315, 5.87, 22.094], [-11.54, 13.42, 22.094], [-13.315, 10.903, 22.094], [-15.09, 8.387, 22.094], [-16.866, 5.87, 22.094], [-15.09, 13.42, 22.094], [-16.866, 10.903, 22.094], [-18.641, 8.387, 22.094], [-18.641, 13.42, 22.094]]}, "structure_relaxed_by_DFT": {"cell_angstrom": [[0.0, 10.067, 0.0], [-10.651, 0.0, 0.0], [0.0, 0.0, 27.594]], "elements": ["Si", "Si", "Si", "Si", "Si", "Si", "Si", "Si", "C", "C", "C", "C", "C", "C", "C", "C", "Si", "Si", "Si", "Si", "Si", "Si", "Si", "Si", "C", "C", "C", "C", "C", "C", "C", "C", "Si", "Si", "Si", "Si", "Si", "Si", "Si", "Si", "C", "C", "C", "C", "C", "C", "C", "C", "Si", "Si", "Si", "Si", "Si", "Si", "C", "C", "C", "C", "C", "C", "Si", "Si", "C", "C", "Si", "Si", "Si", "Si", "Si", "Si", "Si", "Si", "C", "C", "C", "C", "C", "C", "C", "C", "Si", "Si", "Si", "Si", "C", "C", "C", "C", "Si", "Si", "Si", "Si", "C", "C", "C", "C", "Li", "Li", "Li", "Li", "Li", "Li", "Li", "Li", "Li", "Li", "Li", "Li", "Li", "Li", "Li", "Li", "Li", "Li", "Li", "Li", "Li", "Li", "Li", "Li", "Li", "Li", "Li", "Li", "Li", "Li", "Li", "Li", "Li", "Li", "Li", "Li", "Li", "Li", "Li", "Li", "Li", "Li", "Li", "Li", "Li", "Li", "Li", "Li"], "positions_angstrom": [[-2.83, 9.962, 5.727], [-8.155, 9.962, 5.727], [-2.493, 4.929, 5.728], [-7.819, 4.929, 5.728], [-1.075, 7.463, 5.771], [-6.4, 7.463, 5.771], [-4.248, 2.43, 5.772], [-9.574, 2.43, 5.772], [-2.655, 8.221, 5.5], [-7.981, 8.221, 5.5], [-2.668, 3.188, 5.5], [-7.993, 3.188, 5.5], [-0.918, 5.729, 5.589], [-6.244, 5.729, 5.589], [-4.405, 0.696, 5.589], [-9.731, 0.696, 5.589], [-5.33, 0.018, 7.027], [-0.004, 0.018, 7.027], [-5.32, 5.052, 7.027], [-10.645, 5.052, 7.027], [-3.543, 7.565, 6.996], [-8.868, 7.565, 6.996], [-1.781, 2.532, 6.996], [-7.107, 2.532, 6.996], [-5.304, 8.208, 7.049], [-10.629, 8.208, 7.049], [-5.346, 3.175, 7.049], [-0.02, 3.175, 7.049], [-3.564, 5.681, 7.034], [-8.89, 5.681, 7.034], [-1.76, 0.648, 7.034], [-7.086, 0.648, 7.034], [-2.663, -0.0, 8.603], [-7.988, -0.0, 8.603], [-2.663, 5.033, 8.603], [-7.988, 5.033, 8.603], [-0.888, 7.549, 8.603], [-6.213, 7.549, 8.603], [-4.438, 2.516, 8.603], [-9.764, 2.516, 8.603], [-2.663, 8.18, 8.603], [-7.988, 8.18, 8.603], [-2.663, 3.146, 8.603], [-7.988, 3.146, 8.603], [-0.888, 5.656, 8.603], [-6.213, 5.656, 8.603], [-4.438, 0.623, 8.603], [-9.764, 0.623, 8.603], [-5.332, -0.0, 10.142], [0.008, 0.001, 10.143], [-5.333, 5.034, 10.143], [0.006, 5.033, 10.142], [-3.568, 7.556, 10.118], [-8.878, 7.542, 10.143], [-5.342, 8.18, 10.146], [0.0, 8.181, 10.14], [-5.326, 3.147, 10.14], [0.016, 3.147, 10.146], [-3.56, 5.668, 10.119], [-8.874, 5.651, 10.13], [-1.757, 2.523, 10.118], [-7.099, 2.509, 10.143], [-1.765, 0.635, 10.119], [-7.103, 0.618, 10.13], [-2.652, 0.03, 11.678], [-7.984, -0.017, 11.699], [-2.674, 5.063, 11.678], [-7.993, 5.016, 11.699], [-0.894, 7.565, 11.699], [-6.238, 7.535, 11.715], [-4.432, 2.531, 11.699], [-9.739, 2.501, 11.715], [-2.655, 8.22, 11.641], [-8.013, 8.167, 11.706], [-2.671, 3.186, 11.641], [-7.964, 3.133, 11.706], [-0.913, 5.676, 11.67], [-6.23, 5.652, 11.682], [-4.412, 0.642, 11.669], [-9.747, 0.618, 11.682], [-5.352, 10.008, 13.154], [-0.037, 10.032, 13.197], [-5.289, 4.997, 13.197], [-10.624, 4.976, 13.155], [-5.348, 8.164, 13.238], [-10.763, 8.158, 13.269], [-5.214, 3.123, 13.269], [0.023, 3.131, 13.237], [-3.659, 7.527, 13.037], [-9.025, 7.459, 13.176], [-1.666, 2.494, 13.037], [-6.952, 2.426, 13.176], [-3.56, 5.72, 13.153], [-8.92, 5.628, 13.165], [-1.766, 0.687, 13.154], [-7.057, 0.594, 13.166], [-12.24, 6.631, 14.408], [-11.151, 11.793, 14.964], [-12.708, 9.223, 14.575], [-15.476, 6.755, 14.963], [-13.916, 14.256, 14.575], [-14.385, 11.663, 14.408], [-17.688, 8.796, 14.388], [-18.15, 6.026, 14.661], [-16.625, 13.634, 15.16], [-19.129, 11.06, 14.663], [-10.003, 8.602, 15.16], [-8.94, 13.829, 14.385], [-9.817, 6.063, 16.931], [-9.797, 10.84, 17.306], [-11.707, 8.508, 17.433], [-13.442, 6.176, 17.222], [-11.69, 13.858, 16.868], [-13.191, 11.207, 17.222], [-14.945, 8.822, 16.866], [-16.837, 5.81, 17.306], [-14.925, 13.544, 17.436], [-16.812, 11.096, 16.948], [-18.537, 8.388, 17.22], [-18.747, 13.419, 17.218], [-11.541, 5.876, 19.617], [-11.541, 10.909, 19.617], [-13.316, 8.393, 19.617], [-15.092, 5.876, 19.617], [-13.316, 13.426, 19.617], [-15.092, 10.909, 19.617], [-16.867, 8.393, 19.617], [-18.642, 5.876, 19.617], [-16.867, 13.426, 19.617], [-18.642, 10.909, 19.617], [-9.766, 8.393, 19.617], [-9.766, 13.426, 19.617], [-9.766, 5.876, 22.073], [-9.766, 10.909, 22.073], [-11.541, 8.393, 22.073], [-13.316, 5.876, 22.073], [-11.541, 13.426, 22.073], [-13.316, 10.909, 22.073], [-15.092, 8.393, 22.073], [-16.867, 5.876, 22.073], [-15.092, 13.426, 22.073], [-16.867, 10.909, 22.073], [-18.642, 8.393, 22.073], [-18.642, 13.426, 22.073]]}, "work_of_adhesion_is_capped": "The calculated work to part is larger than the metal's own work of cohesion, so the work of adhesion is the latter. The work to part is the interface's, and a margin of under about 0.1 J/m² doesn't settle which would break first.", "notes_on_the_results": {"warnings": ["The first layer's atoms have moved sideways against one another by 0.6 Å in rms, so that layer has turned or rearranged under the rest of the film, and the results are for that structure. In PET-MAD this placing takes 2.02 J/m² to part, against a median of 2.07 for all 16.", "By PET-MAD's energies of known phases, these two would react, by 0.11 eV an atom. This is their contact before any new phase has grown."]}, "run_times": ["search of a film's placings with PET-MAD (144 atoms): 184 s on 16 vCPUs (AMD EPYC).", "r²SCAN+rVV10 relaxation of a slab, 5 runs (48 to 144 atoms): 22 to 180 s each on 16 vCPUs (AMD EPYC).", "r²SCAN+rVV10 levels of a slab (144 atoms): 39 s on 16 vCPUs (AMD EPYC)."]}